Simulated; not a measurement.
{"formula": "La2Zn3Al", "space_group": "Fmmm", "property": "relaxed structure and formation energy", "method": {"name": "r²SCAN", "program": "dft", "known_error": "On alloys and other crystals with few anions or none in our tests, it missed measured formation enthalpies by 0.05 eV per atom and volumes by 1.5% on average. Its competing phases and elements may have used any of our builds. Put on one zero, their energies agreed within 0.13 meV per atom in nine of ten, but about one magnetic run in fifty ended in another state."}, "notes": ["A learned potential took the relaxation's first steps, and DFT finished it. No distortion of lower symmetry was looked for, except any that an order of spins or orbitals brings, so the crystal may be unstable against one.", "The hull is built from a list of measured and predicted phases of these elements, in the same method. Most of those were relaxed by a learned potential and then loosely by DFT, which in a few left the potential's cell as it was.", "The states at the Fermi level are averaged over about 0.1 eV.", "A label such as La1 counts that element's sites, in the structure's order.", "The formation energy is relative to double hcp La, hcp Zn and fcc Al."], "caution": "Some of these results are doubtful; see the notes after them.", "values": {"formation_energy_eV_per_atom": -0.407, "energy_above_hull_meV_per_atom": 36, "cohesive_energy_eV_per_atom": 3.05, "band_gap_eV": 0.0, "states_at_fermi_level_per_eV_per_atom": 0.74, "unenhanced_sommerfeld_coefficient_mJ_per_K2_per_mol_of_atoms": 1.74, "density_g_per_cm3": 5.86, "volume_Å3_per_atom": 23.64, "magnetic_order": "ferromagnetic", "kind_of_order_is_decided_in_this_method": false, "net_moment_μB_per_formula_unit": 0.53, "dimensions_of_bonding": 3, "is_polar": false, "nearest_neighbours_Å": {"Zn–Al": 2.59, "La–Zn": 3.23}, "neighbours": {"La1": "8 Zn (4 at 3.28 and 4 at 3.29 Å), 4 Al at 3.31 Å and 2 La at 3.90 Å", "La2": "10 Zn (2 at 3.23, 4 at 3.25 and 4 at 3.33 Å), 2 Al at 3.32 Å and 1 La at 3.67 Å", "Zn1": "1 Al at 2.66 Å, 2 Zn at 2.70 Å and 6 La (2 at 3.23 and 4 at 3.28 Å)", "Zn2": "1 Al at 2.59 Å, 2 Zn at 2.62 and 2.70 Å and 6 La (2 at 3.25, 2 at 3.29 and 2 at 3.33 Å)", "Al": "3 Zn (2 at 2.59 and 1 at 2.66 Å) and 6 La (4 at 3.31 and 2 at 3.32 Å)"}, "lowest_mixture_of_other_formulas": [{"formula": "La6Zn7Al5", "space_group": "Cm", "share_of_atoms": 0.6, "formation_energy_eV_per_atom": -0.471, "structure_is_from": "our own calculations"}, {"formula": "LaZn2", "space_group": "Imma", "share_of_atoms": 0.4, "formation_energy_eV_per_atom": -0.4, "structure_is_from": "the Materials Project"}], "energy_above_that_mixture_meV_per_atom": 36}, "structure": {"cell": {"a": 7.808, "b": 9.177, "c": 15.837}, "sites": [["La", "8f", 0.25, 0.25, 0.25], ["La", "8g", 0.2349, 0, 0], ["Zn", "8i", 0, 0, 0.1682], ["Zn", "16m", 0, 0.2455, 0.4173], ["Al", "8i", 0, 0, 0.336]], "relaxed_in": "r²SCAN", "before_relaxation": {"source": "a calculated one from the Alexandria database", "space_group": "Fmmm", "cell": {"a": 7.639, "b": 9.272, "c": 16.007}, "sites": [["La", "8f", 0.25, 0.25, 0.25], ["La", "8g", 0.2325, 0, 0], ["Zn", "8i", 0, 0, 0.1688], ["Zn", "16m", 0, 0.2443, 0.4172], ["Al", "8i", 0, 0, 0.3362]]}}, "notes_on_the_results": {"notes": ["Another structure of this formula, one from our own calculations in space group Cm, lies 33 meV per atom below the crystal. That structure has a formation energy of −0.440 eV per atom and 22.4 Å³ per atom, and is listed with 6 atoms in its primitive cell. On its own mesh of k-points, that structure's gap is zero in r²SCAN.", "The relaxed crystal is itself among the listed phases, one from Alexandria.", "The magnetic order is undecided, since the lowest states are too close to rank with confidence. DFT often gives a metal weak moments that the real one lacks, so this one's may not be real."]}, "run_times": {"relaxation_and_ground_state": ["The learned potential PET-MAD, first guess at the structure, which DFT may not use (12 atoms): 18 s on 4 vCPUs (AMD EPYC).", "r²SCAN single point, 5 runs (12 atoms): from 12 s (128 k-points, light settings) to 50 s (128 k-points, spin-polarised, light settings) on 4 vCPUs (AMD EPYC), summing to 2.5 min.", "r²SCAN single point, 8 runs: from 8 s (12 atoms, 144 k-points, spin-polarised, light settings) to 29 s (24 atoms, 72 k-points, spin-polarised, light settings) on 16 vCPUs (AMD EPYC), summing to 2.1 min.", "r²SCAN relaxation, 5 runs (12 atoms): from 13 s (128 k-points, 5 steps) to 44 s (320 k-points, spin-polarised, 5 steps) on 16 vCPUs (AMD EPYC), summing to 2.0 min.", "r²SCAN single point with band energies (12 atoms, 320 k-points, bands at 137 k-points, spin-polarised): 35 s on 16 vCPUs (AMD EPYC).", "Together these used 86 vCPU-minutes."]}}